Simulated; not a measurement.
{"formula": "K2Au2ThTe4", "space_group": "C2/m", "property": "band gap", "method": {"name": "HSE06, without phonons or spin–orbit coupling, but for the values that name the coupling", "program": "dft", "known_error": "In our tests on 27 semiconductors to which it gave under 1 eV, HSE06 missed the measured gap by 0.2 eV on average."}, "notes": ["The change that spin–orbit coupling makes to the gap is from HSE06 made self-consistent with it.", "In our tests on 16 gaps under 4 eV, HSE06 with the coupling was 0.2 eV narrower than measured on average, and it can be 1 eV narrower in an ionic crystal."], "caution": "The crystal's structure or ground state is in some doubt; see the notes after the results.", "values": {"band_gap_eV": 0.88, "gap_type": "direct", "valence_top_at": "Γ", "conduction_bottom_at": "Γ", "least_direct_gap_eV": 0.88, "band_gap_with_spin_orbit_eV": 0.82, "least_direct_gap_with_spin_orbit_eV": 0.82}, "structure": {"cell": {"a": 16.425, "b": 4.518, "c": 8.358, "beta": 110.09}, "sites": [["K", "4i", 0.1363, 0, 0.5879], ["Au", "4i", 0.343, 0, 0.9885], ["Th", "2a", 0, 0, 0], ["Te", "4i", 0.2024, 0, 0.2042], ["Te", "4i", 0.4914, 0, 0.2612]], "relaxed_in": "r²SCAN+rVV10", "starting_structure": "a calculated one from the Alexandria database"}, "ground_state": {"method": "r²SCAN+rVV10", "program": "dft", "energy_above_hull_meV_per_atom": 27, "band_gap_eV": 0.66, "band_gap_with_spin_orbit_eV": 0.62, "magnetic_order": "none"}, "notes_on_the_results": {"notes": ["The remaining notes are on the crystal's structure and ground state.", "The crystal's relaxation moved far from the starting structure."]}, "run_times": {"this_property": ["HSE06 single point with band energies (9 atoms, 72 k-points, bands at 2 k-points): 58 s on 16 vCPUs (Intel Xeon).", "HSE06 single point (9 atoms, 16 k-points): 17 s on 16 vCPUs (Intel Xeon).", "HSE06+SOC single point (9 atoms, 16 k-points): 2.1 min on 16 vCPUs (Intel Xeon).", "Together these used 53 vCPU-minutes."]}}